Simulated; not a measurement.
{"formula": "CsCrV2O7", "space_group": "P2/c", "property": "band gap", "method": {"name": "HSE06, without phonons or spin–orbit coupling", "program": "dft", "known_error": "In our tests on 44 magnetic insulators of 3d metals, HSE06 missed the measured gap, mostly an edge of absorption, by 0.7 eV on average, and was usually too wide."}, "notes": ["The least direct gap is taken within one spin.", "Excitations within a partly filled d shell can absorb light far below this gap.", "Coordinates of k are in the reciprocal axes of the conventional cell.", "The remaining notes are on the crystal's structure and ground state.", "r²SCAN+U can choose the wrong magnetic order, or give one to a crystal that really has none."], "caution": "The crystal's structure or ground state is in some doubt; see the notes after the results.", "values": {"band_gap_eV": 3.13, "gap_type": "between opposite spins", "valence_top_at": "zone-boundary point k = (0.5, 0.5, −0.5)", "conduction_bottom_at": "zone-boundary point k = (0.5, 0.5, 0)", "least_direct_gap_eV": 3.29, "least_direct_gap_at": "Γ", "sizes_of_the_largest_moments_within_atomic_spheres_μB": {"Cr": 2.41}}, "structure": {"cell": {"a": 8.85, "b": 4.892, "c": 6.888, "beta": 100.51}, "sites": [["Cs", "2e", 0, 0.3826, 0.25], ["Cr", "2b", 0.5, 0.5, 0], ["V", "4g", 0.3402, 0.0044, 0.1257], ["O", "2f", 0.5, 0.7145, 0.25], ["O", "4g", 0.172, 0.1192, 0.6258], ["O", "4g", 0.3083, 0.3208, 0.0244], ["O", "4g", 0.3951, 0.1588, 0.3897]], "relaxed_in": "r²SCAN+U (U = 1 eV on Cr and 1 eV on V)", "starting_structure": "a calculated one from the Materials Project"}, "ground_state": {"method": "r²SCAN+U", "program": "dft", "energy_above_hull_meV_per_atom": 14, "band_gap_eV": 1.88, "magnetic_order": "ferromagnetic", "kind_of_order_is_decided_in_this_method": false}, "notes_on_the_results": {"notes": ["The valence top is in the majority spin, and the conduction bottom in the other.", "The remaining notes are on the crystal's structure and ground state.", "The magnetic order is undecided, since the lowest states are too close to rank with confidence."]}, "run_times": {"this_property": ["HSE06 single point with band energies (22 atoms, 30 k-points, bands at 8 k-points, spin-polarised): 50 s on 16 vCPUs (Intel Xeon 6975P-C)."]}}